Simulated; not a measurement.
{"formula": "Rb2BaMnI6", "space_group": "R-3", "property": "Bader charges", "method": {"name": "r²SCAN+U+rVV10 (U = 1.7 eV on Mn), with Bader's analysis of the density", "program": "our DFT code", "known_error": "In our tests on over 100 crystals, our DFT code's and VASP's mean charges of an element differed by 0.01 e in the median, and by about 0.3 e at most, in perchlorates, where our DFT code's match a calculation with all the electrons."}, "notes": ["A Bader charge is not an oxidation state: in a salt it's usually smaller, and in an alloy it also counts how the atoms share the space.", "Our own script averages the atoms' charges, and gives any maximum of the density on a bond between two like atoms of a non-metal or metalloid to those atoms.", "The values leave out spin–orbit coupling.", "The remaining notes are on the crystal's structure and ground state.", "In our tests on five chlorides and bromides, the gap in r²SCAN with a U was up to 1.5 eV too narrow.", "With spin–orbit coupling a gap in r²SCAN+U+rVV10 is usually too narrow, so it needn't be nearer the real one than the gap without.", "r²SCAN+U+rVV10 can choose the wrong magnetic order, or give one to a crystal that really has none."], "caution": "The crystal's structure or ground state is in some doubt; see the notes after the results.", "values": {"mean_charges_e": {"Rb": 0.85, "Ba": 1.49, "Mn": 1.25, "I": -0.74}, "mean_basin_volumes_Å3": {"Rb": 31.7, "Ba": 29.3, "Mn": 13.7, "I": 55.9}}, "structure": {"cell": {"a": 8.786, "c": 20.278}, "sites": [["Rb", "6c", 0, 0, 0.2714], ["Ba", "3a", 0, 0, 0], ["Mn", "3b", 0, 0, 0.5], ["I", "18f", 0.0347, 0.426, 0.2479]], "relaxed_in": "r²SCAN+U+rVV10 (U = 1.7 eV on Mn)", "starting_structure": "a calculated one from the Alexandria database"}, "ground_state": {"method": "r²SCAN+U+rVV10", "program": "our DFT code", "energy_above_hull_meV_per_atom": 66, "magnetic_order": "antiferromagnetic"}, "notes_on_the_results": {"notes": ["The basins leave out 2% of the cell, where the density is under 0.001 electrons per bohr³.", "The remaining notes are on the crystal's structure and ground state.", "The spins lie 8.5 Å or more apart and hardly couple, so they would be paramagnetic at all but the lowest temperatures.", "The ground state's band edges weren't searched for again with spin–orbit coupling, so its gap with that may be too wide."]}, "run_times": {"this_property": ["Our DFT code, r²SCAN+U+rVV10 single point with Bader charges (20 atoms, 49 k-points, spin-polarised): 62 s on 16 vCPUs (Intel Xeon)."]}}